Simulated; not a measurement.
{"formula": "PbCuAsS3", "space_group": "Pmn2_1", "property": "band gap under pressure", "method": {"name": "r²SCAN, from cells of slightly less and more volume with the shape and atoms relaxed, at 0 K", "program": "dft", "known_error": "In our tests of r²SCAN on nine mostly stiff crystals without moments, the gap's dE/d ln V was on average 1.0 eV from the measured one and its dE/dP 7 meV per GPa, though a soft crystal's error per GPa can be many times that."}, "notes": ["The slopes leave out spin–orbit coupling, which can change them.", "The remaining notes are on the crystal's structure and ground state.", "r²SCAN puts Cu's and Ag's filled d levels too high, so such a compound's gap is typically 0.6 to 1.1 eV too narrow, and can close.", "With spin–orbit coupling a gap in r²SCAN is usually too narrow, so it needn't be nearer the real one than the gap without."], "caution": "Some of these results are doubtful; see the notes after them.", "values": {"gap_slope_with_pressure_meV_per_GPa": 9.6, "gap_slope_with_log_volume_eV": -0.28, "least_direct_gap_slope_with_log_volume_eV": 0.09, "hydrostatic_bulk_modulus_GPa": 29.1}, "structure": {"cell": {"a": 7.611, "b": 8.148, "c": 8.961}, "sites": [["Pb", "2a", 0, 0.0483, 0], ["Pb", "2a", 0, 0.4189, 0.3081], ["Cu", "4b", 0.239, 0.226, 0.7304], ["As", "2a", 0, -0.0002, 0.4668], ["As", "2a", 0, 0.5671, 0.8815], ["S", "2a", 0, 0.2472, 0.5828], ["S", "2a", 0, 0.7177, 0.0999], ["S", "4b", 0.2249, 0.0467, 0.304], ["S", "4b", 0.2279, 0.3953, 0.9372]], "relaxed_in": "r²SCAN", "starting_structure": "a measured one from the Crystallography Open Database"}, "ground_state": {"method": "r²SCAN", "program": "dft", "energy_above_hull_meV_per_atom": 7, "band_gap_eV": 1.05, "band_gap_with_spin_orbit_eV": 0.63, "magnetic_order": "none"}, "notes_on_the_results": {"notes": ["With 2% less and more volume (steps of 0.02 in ln V), and the shape and atoms relaxed, the pressure changes by +0.62 and −0.55 GPa, which is a bulk modulus of 29.1 GPa. Each 1% of volume changes a by 0.07%, b by 0.34% and c by 0.59%.", "The r²SCAN gap changes by +6 meV when squeezed and by −5 meV when stretched, so dE/d ln V is −0.28 eV and dE/dP is 9.6 meV per GPa.", "The least direct gap changes by −3 meV when squeezed and by +1 meV when stretched, so its dE/d ln V is 0.09 eV and its dE/dP is −2.9 meV per GPa. The two sides differ, so that slope is rough.", "A slope of under 1 eV in the volume is within the method's error, so even its sign is unsure.", "The remaining notes are on the crystal's structure and ground state.", "The ground state's band edges weren't searched for again with spin–orbit coupling, so its gap with that may be too wide."]}, "run_times": {"this_property": ["r²SCAN relaxation in a fixed cell, 6 runs (24 atoms, 72 k-points): from 24 s (4 steps) to 2.2 min (6 steps) on 16 vCPUs, summing to 5.8 min.", "r²SCAN single point with band energies, 3 runs (24 atoms, 3×3×3 k-mesh, bands at 35 k-points): 19 to 27 s each on 16 vCPUs (AMD EPYC), summing to 68 s.", "Together these used 1.8 vCPU-hours."]}}